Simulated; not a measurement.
{"formula": "Ca4(CN2)N2", "space_group": "Pnma", "property": "point defect", "of": {"defect": "Si on N's site", "site": ["N", "4c", 0.4543, 0.25, 0.1318]}, "method": {"name": "r²SCAN supercell at one k-point, searched from several starting structures in PBEsol, corrected for its size, and set against HSE06's band edges", "program": "VASP 6.6.1, with our DFT code for the band edges and the permittivity, and pydefect 0.10.1 for the correction", "known_error": "Twenty-four acceptors' levels were 0.26 eV from measured ones on average, and mostly too deep, and localised holes were up to 0.8 eV too deep; formation energies were 0.5 eV off for Schottky and Frenkel pairs, nearly all in halides, and a like calculation of neutral oxygen vacancies was 0.8 eV off."}, "notes": ["N₂ is taken as no richer than at 1000 K and 1 bar, and all else is at 0 K.", "The remaining notes are on the crystal's structure and ground state.", "The gap in r²SCAN is typically 20 to 30% too narrow, by our tests."], "caution": "Some of these results are doubtful; see the notes after them.", "values": {"host_band_gap_eV": 2.79, "stable_charges": [0, -1], "further_charges_may_be_stable": true, "transition_levels": [{"charges": "0/-1", "above_valence_band_eV": 0.65, "below_conduction_band_eV": 2.14, "kind": "hole localised at the defect"}], "formation_energy_with_fermi_level_at_valence_band_top_eV": {"0": 4.64, "-1": 5.29}, "formation_energy_with_fermi_level_in_mid_gap_eV": 3.89, "growth_for_these_energies": {"favours_the_defect": "most", "chemical_potentials_from_elements_at_0_K_eV": {"Si": -2.39, "N": -1.77}, "in_equilibrium_with": ["solid Ca₂C₃ from our own calculations", "solid Ca₄SiN₄ from the Materials Project", "solid Ca₇SiN₆ from the Materials Project"]}, "unpaired_electrons": {"0": 1, "-1": 0}}, "structure": {"cell": {"a": 11.414, "b": 3.555, "c": 13.841}, "sites": [["Ca", "4c", 0.1133, 0.25, 0.1718], ["Ca", "4c", 0.1403, 0.25, 0.7605], ["Ca", "4c", 0.3764, 0.25, 0.8845], ["Ca", "4c", 0.3797, 0.25, 0.46], ["C", "4c", 0.3603, 0.25, 0.0873], ["N", "4c", 0.2332, 0.25, 0.3154], ["N", "4c", 0.2672, 0.25, 0.0423], ["N", "4c", 0.4543, 0.25, 0.1318], ["N", "4c", 0.5003, 0.25, 0.6167]], "relaxed_in": "r²SCAN", "starting_structure": "a calculated one from the Materials Project"}, "ground_state": {"method": "r²SCAN", "program": "our DFT code", "energy_above_hull_meV_per_atom": 0, "magnetic_order": "none"}, "notes_on_the_results": {"notes": ["Charges from +1 to −1 were calculated, in a supercell of 108 atoms whose images lie 10.7 Å apart. There, at one mean-value k-point, away from Γ, VASP relaxed nine defect structures with PBEsol, and then, with r²SCAN, the best at each charge that the defect held. A relaxation stops, often at its first step in the second functional, once it is predicted to gain under 4 meV more in the first or 8 meV in the second, and that gain is counted. One that runs out of steps may have up to 50 meV left. The size correction (after Kumagai and Oba) uses a static permittivity of 14.1 to 16.0 by axis. Of three sites it is on the one that is lowest at a charge of −1, by 0.00 and 1.25 eV in PBEsol. Its other charges were started only there, and on another site its levels may differ. Of the four sites that N has, only three were calculated.", "Aligned by the mean electrostatic potential, HSE06's valence-band top lies 0.48 eV below r²SCAN's, and its conduction-band bottom 0.16 eV above r²SCAN's, whose gap is 2.14 eV with the supercell's settings. Unless it is said below, a deep level stays put while those edges move, so its depth changes by that edge's shift.", "At the level (0/−1) the hole is localised on and around one Si (one with 1 C and 6 Ca neighbours). Its energy is taken from the orbital that it empties, in the distorted cell with that orbital filled, since r²SCAN would spread it out, and moves with the valence-band top from r²SCAN to HSE06. In our tests holes that spread this far over their neighbours came out 0.2 to 0.3 eV too deep in a cell of the usual size. It isn't known whether the defect can turn positive, since no starting structure put a second hole into the first one's distortion.", "At a charge of −1, it has 1 C at 1.72 Å, where N had 1 C at 1.24 Å, and lies 0.3 Å off the site. At a charge of 0 the defect has the localised hole. 33% of its orbital is on one Si, with 21% on one N nearby. The Si's bond to C, of 1.72 Å, lengthens by 0.02 Å, and its 6 bonds to Ca, of 2.78 to 3.33 Å, lengthen by between 0.00 and 0.07 Å. Farther out, two N at 3.70 Å move most, by 0.10 Å inwards.", "The following capture's numbers are only for information, and aren't settled, since the carrier is loosely trapped, and in GaN such a one's emission came out 0.8 eV too low. At a charge of 0 the defect can capture an electron from the conduction-band bottom, which frees 2.14 eV. The atoms then move, by 1.3 amu^½ Å in mass-weighted distance, and give 0.42 eV to phonons, so the emission peaks at 1.72 eV. Of that relaxation, 0.22 eV is the correction for the cell's size, mostly for the ions' polarisation beyond it. The motion and its forces are only those within the cell. By the forces that set off that motion, the phonons' mean energy is 78 meV, and so the Huang–Rhys factor is 5.4. That makes the band 0.43 eV wide at half its height in the cold, and 0.45 eV at 300 K. The two states' parabolas cross 1.7 eV up, which is the classical barrier to capture without light. Any error in HSE06's gap passes into these energies.", "By this method a hole also traps itself in the perfect crystal, by 0.31 eV, so no more than the rest of its depth binds it to the defect.", "Only the nearest neighbours are listed, so longer bonds may be left out. HSE06 often makes so wide a gap too narrow, by a few tenths of an eV or, in the widest, by over 2 eV, so levels may lie further from one edge or both than is given, and one just inside the true gap may be missed. The edges' error also passes into the formation energies of charged states, and of those with a shallow or localised carrier."]}, "run_times": {"this_property": ["Our DFT code, r²SCAN single point (36 atoms, 20 k-points): 26 s on 4 vCPUs (Intel Xeon Platinum 8259CL).", "Our DFT code, HSE06 single point with band energies (36 atoms, 24 k-points, bands at 1 k-point): 2.7 min on 32 vCPUs (Intel Xeon).", "Our DFT code, r²SCAN single point with band energies (36 atoms, 48 k-points, bands at 4 k-points): 22 s on 4 vCPUs (AMD EPYC 9R45).", "Our DFT code, r²SCAN DFPT Γ-point phonons, permittivity and Born charges with their ground state (36 atoms, 28 k-points, further k-points of its own for the field's response): 89 s on 16 vCPUs (AMD EPYC).", "pydefect, finite-size charge corrections, 14 runs: 2 to 8 s each on 4 vCPUs, summing to 54 s.", "Its runs, timed or not, include those on the perfect crystal, and any on an element, but not those behind its hull of competing phases."]}}